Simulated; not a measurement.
{"formula": "CaLa2S4", "space_group": "I-42d", "property": "second-order optical susceptibility", "method": {"name": "r²SCAN perturbation theory to third order, for the electrons at low frequency with the ions held", "program": "The DFT code, with our own scripts for the figures over directions", "known_error": "In our tests on 17 crystals with gaps over 1.5 eV in r²SCAN, a main entry was typically 15% from the one measured with infrared light and at worst 3 times it, in NaNO₂, and small entries were far rougher."}, "notes": ["The response has local fields but no excitons, and keeps r²SCAN's own gap, which is about 2.6 eV on its k-mesh, though a mesh can miss the band edges.", "d is half of χ⁽²⁾, in Voigt's notation with x, y and z along a, b and c. Symmetry, and Kleinman's at low frequency, gives the entries that aren't listed, and all change sign in the inverted crystal.", "A powder's d is Kurtz and Perry's root mean square over orientations, which ignores phase matching. The largest d is a size, without its sign.", "Miller's ratio is the powder's d over the cube of the mean linear susceptibility.", "A direction in square brackets is a lattice vector's.", "The remaining notes are on the crystal's structure and ground state.", "The gap in r²SCAN is typically 20 to 30% too narrow, by our tests."], "values": {"powder_d_pm_per_V": 4.35, "largest_d_with_pump_and_harmonic_polarised_alike_pm_per_V": 5.94, "light_polarised_for_that_d": "along [111]", "d_pm_per_V": {"d14": 5.14}, "refractive_indices_for_light_polarised": {"across c": 2.57, "along c": 2.584}, "miller_ratio_pm_per_V": 0.024}, "measured": ["Measured on CaLa2S4 (I-43d): refractive index 2.6 (single crystal, long-wavelength electronic limit n_inf, extrapolated)."], "structure": {"cell": {"a": 8.686, "c": 8.749}, "sites": [["Ca", "4a", 0, 0, 0], ["La", "8d", 0.3689, 0.25, 0.125], ["S", "16e", 0.0721, 0.181, 0.3041]], "relaxed_in": "r²SCAN", "starting_structure": "a calculated one from the Materials Project"}, "ground_state": {"method": "r²SCAN", "program": "dft", "energy_above_hull_meV_per_atom": 14, "magnetic_order": "none"}, "run_times": {"this_property": ["r²SCAN DFPT Raman tensors and χ⁽²⁾ with their ground state (14 atoms, 3×3×3 k-mesh, further k-points of its own for the field's response): 2.0 min on 16 vCPUs (Intel Xeon)."]}}